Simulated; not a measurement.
{"title": "The resistivity that W5Si3's own point defects add", "method": "Plane-wave PAW DFT, at 570 eV with a Fermi–Dirac smearing of 0.1 eV. In a small cell of 64 sites, r²SCAN relaxed each defect from one or more shaken starts with no symmetry, and the lowest end was searched for lower electronic and magnetic states in each functional but LAK, which is run without spin, and only where r²SCAN finds no moment. A moment that gains under 0.01 eV is dropped. That form, and up to two within 0.2 eV of it, were then relaxed with their symmetry held in a large cell of 192 sites at the crystal's own lattice, which chose between them. The resistivity is that of a lone defect in the infinite metal, to all orders in the large cell's self-consistent potential (on 4×4×4 k-points), and is averaged over its equivalent sites and orientations. One at.% is one defect for each 100 of the crystal's atoms. For each self-interstitial (Si and W), one further start was the lowest form of our separate search, in which a learned potential proposed forms and DFT relaxed them. Its end was ranked in the large cell too, and is taken if it's lower by about 0.02 eV or more. PBEsol, RPBE and LAK take the same structure, scaled to their own volume of the crystal. It's the cold, dilute limit, with no phonons, clusters or Kondo effect, and with no spin–orbit coupling unless that is named.", "our tests": "In our r²SCAN tests on about ten symmetric defects in six good metals, a denser mesh or a smearing of 0.04 eV changed the resistivity by at most 2%, and a cell of half the size by at most 4% (or 5% for one very weak scatterer). On 28 impurities' places, about twice as many fresh starts of the same kinds found nothing lower by more than about 0.01 eV, but other kinds of start often did. The functionals' spread is no bound on the error.", "lab check": "This method passed its lab check on elemental metals. The main method differed from the measured residual resistivities of 67 solutes and vacancies, in 12 elemental metals, by 30% on average, where our limit for passing is 35%. The 6 vacancies were off by a factor of 1.6 on average (5 too high), and the 12 solutes in cobalt by a factor of 1.6 on average (11 too low). The worst was a magnetic solute, too low by a factor of 4.9 in r²SCAN, but within a quarter in three other functionals. The main method differed from 6 less certain values, among them Ru's only two, by a factor of 2.3 on average. We found no measurement for Rh, Ir or a compound.", "host": {"formula": "W5Si3", "structure": "W5Si3 type", "space group": "I4/mcm (140)", "a, b and c in r²SCAN, Å": [9.617, 9.617, 4.944]}, "defects": [{"defect": "Si between the sites", "the added resistivity in the dilute limit, in µΩ·cm per at.%, as a mean over directions": {"r²SCAN": 92.7, "PBEsol": 88.5, "RPBE": 92.3, "LAK": 93.4}, "the methods' range, as % of their mean": 5, "that resistivity along each axis, in r²SCAN": {"a": 87.7, "c": 103.0}, "that resistivity from the small cell, in r²SCAN": {"relaxed": 94.3, "relaxed, with spin–orbit coupling": 114.0}, "the relaxed defect, in r²SCAN": {"nearest atoms' distances from it, Å (and those of their sites in the perfect crystal)": ["2 Si at 2.25 (1.78)", "2 W at 2.28 (1.75)", "2 W at 2.55 (2.56)", "1 Si at 2.66 (2.76)", "2 W at 2.77 (2.96)"], "largest move of a host atom, Å": 0.55, "swelling of the crystal at a fixed number of sites, Å³, from the stress": 17.9, "Bader charge, e": 0.07}, "search": {"starts": 5, "of which ended in this form": 3, "next lowest ends, in r²SCAN": [{"eV higher, in the large cell": 0.02, "nearest atoms": {"Si": 3, "W": 7}, "shortest distance, Å": 2.3}]}, "doubts": ["Some of these results are doubtful; see the notes after them."], "notes_on_the_results": {"doubts": ["Spin–orbit coupling, which these values lack, raises the small cell's by 21%.", "Another form lies within 0.04 eV, and may be the real one."]}}, {"defect": "W as an extra atom that has pushed Si off its site", "the added resistivity in the dilute limit, in µΩ·cm per at.%, as a mean over directions": {"r²SCAN": 131.0, "PBEsol": 128.0, "RPBE": 132.0, "LAK": 132.0}, "the methods' range, as % of their mean": 3, "that resistivity along each axis, in r²SCAN": {"a": 124.0, "c": 145.0}, "that resistivity from the small cell, in r²SCAN": {"relaxed": 119.0, "relaxed, with spin–orbit coupling": 143.0}, "the relaxed defect, in r²SCAN": {"nearest atoms' distances from it, Å (and those of their sites in the perfect crystal)": ["1 W at 2.58 (2.50)", "1 W at 2.59 (2.49)", "1 W at 2.70 (2.70)", "1 Si at 2.72 (0.15)", "1 W at 2.72 (2.58)", "1 W at 2.73 (2.58)", "1 W at 2.77 (2.70)", "1 W at 2.80 (2.70)", "1 W at 2.85 (2.57)", "1 W at 2.96 (2.95)", "1 W at 2.98 (2.96)", "1 Si at 3.05 (3.20)"], "largest move of a host atom, Å": 2.76, "swelling of the crystal at a fixed number of sites, Å³, from the stress": 25.1, "Bader charge, e": 0.11}, "search": {"starts": 6, "of which ended in this form": 1, "next lowest ends, in r²SCAN": [{"eV higher, in the large cell": 0.82, "nearest atoms": {"Si": 2, "W": 4}, "shortest distance, Å": 2.28}, {"eV higher, in the small cell": 1.56, "nearest atoms": {"Si": 3, "W": 6}, "shortest distance, Å": 2.31}, {"eV higher, in the small cell": 1.65, "nearest atoms": {"Si": 3, "W": 7}, "shortest distance, Å": 2.34}]}, "doubts": ["Some of these results are doubtful; see the notes after them."], "notes_on_the_results": {"doubts": ["A host atom has moved 2.76 Å from its site, so the method is less reliable for it.", "Its r²SCAN energy of formation is about 0.5 eV lower than in the small cell, and so may not have converged.", "Spin–orbit coupling, which these values lack, raises the small cell's by 20%."]}}, {"defect": "a vacancy on the Si site 4a", "the added resistivity in the dilute limit, in µΩ·cm per at.%, as a mean over directions": {"r²SCAN": 16.1, "PBEsol": 16.1, "RPBE": 15.9, "LAK": 16.3}, "the methods' range, as % of their mean": 2, "that resistivity along each axis, in r²SCAN": {"a": 14.5, "c": 19.2}, "that resistivity from the small cell, in r²SCAN": {"relaxed": 17.8, "with the host's atoms left on their sites": 16.8, "relaxed, with spin–orbit coupling": 23.7}, "the relaxed defect, in r²SCAN": {"nearest atoms' distances from the empty site, Å (and those of their sites in the perfect crystal)": ["2 Si at 2.37 (2.47)", "8 W at 2.54 (2.58)"], "largest move of a host atom, Å": 0.1, "swelling of the crystal at a fixed number of sites, Å³, from the stress": -5.6}, "search": {"starts": 1}, "doubts": ["Some of these results are doubtful; see the notes after them."], "notes_on_the_results": {"doubts": ["Spin–orbit coupling, which these values lack, raises the small cell's by 33%."]}}, {"defect": "a vacancy on the Si site 8h", "the added resistivity in the dilute limit, in µΩ·cm per at.%, as a mean over directions": {"r²SCAN": 25.6, "PBEsol": 24.9, "RPBE": 25.3, "LAK": 25.4}, "the methods' range, as % of their mean": 3, "that resistivity along each axis, in r²SCAN": {"a": 26.3, "c": 24.2}, "that resistivity from the small cell, in r²SCAN": {"relaxed": 27.1, "with the host's atoms left on their sites": 22.8, "relaxed, with spin–orbit coupling": 35.1}, "the relaxed defect, in r²SCAN": {"nearest atoms' distances from the empty site, Å (and those of their sites in the perfect crystal)": ["2 W at 2.48 (2.56)", "2 W at 2.49 (2.60)", "2 W at 2.52 (2.53)", "4 W at 2.81 (2.83)"], "largest move of a host atom, Å": 0.11, "swelling of the crystal at a fixed number of sites, Å³, from the stress": -4.7}, "search": {"starts": 1}, "doubts": ["Some of these results are doubtful; see the notes after them."], "notes_on_the_results": {"doubts": ["Spin–orbit coupling, which these values lack, raises the small cell's by 30%.", "In r²SCAN it lies 0.5 eV above two separate defects, a vacancy on the W site 4b and W on the Si site 8h, so it's probably only metastable against parting into those."]}}, {"defect": "a vacancy on the W site 16k", "the added resistivity in the dilute limit, in µΩ·cm per at.%, as a mean over directions": {"r²SCAN": 42.9, "PBEsol": 43.7, "RPBE": 43.3, "LAK": 46.6}, "the methods' range, as % of their mean": 8, "that resistivity along each axis, in r²SCAN": {"a": 42.6, "c": 43.7}, "that resistivity from the small cell, in r²SCAN": {"relaxed": 45.8, "with the host's atoms left on their sites": 46.5, "relaxed, with spin–orbit coupling": 55.8}, "the relaxed defect, in r²SCAN": {"nearest atoms' distances from the empty site, Å (and those of their sites in the perfect crystal)": ["1 Si at 2.36 (2.56)", "1 Si at 2.40 (2.53)", "2 Si at 2.46 (2.58)", "1 W at 2.73 (2.73)", "2 Si at 2.74 (2.83)", "2 W at 2.92 (2.87)"], "largest move of a host atom, Å": 0.2, "swelling of the crystal at a fixed number of sites, Å³, from the stress": -3.8}, "search": {"starts": 1}, "doubts": ["Some of these results are doubtful; see the notes after them."], "notes_on_the_results": {"doubts": ["Spin–orbit coupling, which these values lack, raises the small cell's by 22%."]}}, {"defect": "a vacancy on the W site 4b", "the added resistivity in the dilute limit, in µΩ·cm per at.%, as a mean over directions": {"r²SCAN": 47.3, "PBEsol": 45.5, "RPBE": 46.8, "LAK": 48.0}, "the methods' range, as % of their mean": 5, "that resistivity along each axis, in r²SCAN": {"a": 44.4, "c": 53.3}, "that resistivity from the small cell, in r²SCAN": {"relaxed": 51.1, "with the host's atoms left on their sites": 48.8, "relaxed, with spin–orbit coupling": 62.6}, "the relaxed defect, in r²SCAN": {"nearest atoms' distances from the empty site, Å (and those of their sites in the perfect crystal)": ["2 W at 2.28 (2.47)", "4 Si at 2.39 (2.60)"], "largest move of a host atom, Å": 0.27, "swelling of the crystal at a fixed number of sites, Å³, from the stress": -8.0}, "search": {"starts": 1}, "doubts": ["Some of these results are doubtful; see the notes after them."], "notes_on_the_results": {"doubts": ["Spin–orbit coupling, which these values lack, raises the small cell's by 23%."]}}, {"defect": "Si on the W site 16k", "the added resistivity in the dilute limit, in µΩ·cm per at.%, as a mean over directions": {"r²SCAN": 43.5, "PBEsol": 43.7, "RPBE": 44.4, "LAK": 45.2}, "the methods' range, as % of their mean": 4, "that resistivity along each axis, in r²SCAN": {"a": 43.1, "c": 44.3}, "that resistivity from the small cell, in r²SCAN": {"relaxed": 43.2, "with the host's atoms left on their sites": 32.9, "relaxed, with spin–orbit coupling": 55.5}, "the relaxed defect, in r²SCAN": {"nearest atoms' distances from it, Å (and those of their sites in the perfect crystal)": ["1 Si at 2.40 (2.32)", "1 W at 2.52 (2.55)", "2 W at 2.66 (2.64)", "1 Si at 2.68 (2.75)", "2 W at 2.69 (2.84)", "2 Si at 2.83 (2.74)", "2 Si at 2.85 (2.91)"], "largest move of a host atom, Å": 0.15, "distance from the site's middle, Å": 0.42, "swelling of the crystal at a fixed number of sites, Å³, from the stress": 0.3, "Bader charge, e": -0.07}, "search": {"starts": 1}, "doubts": ["Some of these results are doubtful; see the notes after them."], "notes_on_the_results": {"doubts": ["Spin–orbit coupling, which these values lack, raises the small cell's by 28%."]}}, {"defect": "Si on the W site 4b", "the added resistivity in the dilute limit, in µΩ·cm per at.%, as a mean over directions": {"r²SCAN": 31.6, "PBEsol": 30.1, "RPBE": 31.7, "LAK": 31.5}, "the methods' range, as % of their mean": 5, "that resistivity along each axis, in r²SCAN": {"a": 27.9, "c": 39.0}, "that resistivity from the small cell, in r²SCAN": {"relaxed": 29.2, "with the host's atoms left on their sites": 24.2, "relaxed, with spin–orbit coupling": 38.4}, "the relaxed defect, in r²SCAN": {"nearest atoms' distances from it, Å (and those of their sites in the perfect crystal)": ["1 Si at 2.39 (2.11)", "1 W at 2.39 (2.53)", "1 W at 2.39 (2.55)", "2 Si at 2.59 (2.66)", "2 W at 2.61 (2.58)", "2 W at 2.78 (2.81)", "1 Si at 2.98 (3.12)"], "largest move of a host atom, Å": 0.31, "distance from the site's middle, Å": 0.58, "swelling of the crystal at a fixed number of sites, Å³, from the stress": -1.7, "Bader charge, e": -0.06}, "search": {"starts": 1}, "doubts": ["Some of these results are doubtful; see the notes after them."], "notes_on_the_results": {"doubts": ["Spin–orbit coupling, which these values lack, raises the small cell's by 32%."]}}, {"defect": "W on the Si site 4a", "the added resistivity in the dilute limit, in µΩ·cm per at.%, as a mean over directions": {"r²SCAN": 42.7, "PBEsol": 42.8, "RPBE": 43.2, "LAK": 41.0}, "the methods' range, as % of their mean": 5, "that resistivity along each axis, in r²SCAN": {"a": 36.6, "c": 54.7}, "that resistivity from the small cell, in r²SCAN": {"relaxed": 43.5, "with the host's atoms left on their sites": 46.2, "relaxed, with spin–orbit coupling": 55.2}, "the relaxed defect, in r²SCAN": {"nearest atoms' distances from it, Å (and those of their sites in the perfect crystal)": ["2 Si at 2.51 (2.47)", "8 W at 2.65 (2.58)"], "largest move of a host atom, Å": 0.09, "swelling of the crystal at a fixed number of sites, Å³, from the stress": 9.0, "Bader charge, e": -0.13}, "search": {"starts": 1}, "doubts": ["Some of these results are doubtful; see the notes after them."], "notes_on_the_results": {"doubts": ["Spin–orbit coupling, which these values lack, raises the small cell's by 27%."]}}, {"defect": "W on the Si site 8h", "the added resistivity in the dilute limit, in µΩ·cm per at.%, as a mean over directions": {"r²SCAN": 55.2, "PBEsol": 55.1, "RPBE": 56.6, "LAK": 53.9}, "the methods' range, as % of their mean": 5, "that resistivity along each axis, in r²SCAN": {"a": 56.7, "c": 52.1}, "that resistivity from the small cell, in r²SCAN": {"relaxed": 55.1, "with the host's atoms left on their sites": 52.9, "relaxed, with spin–orbit coupling": 68.2}, "the relaxed defect, in r²SCAN": {"nearest atoms' distances from it, Å (and those of their sites in the perfect crystal)": ["2 W at 2.55 (2.40)", "2 W at 2.68 (2.62)", "2 W at 2.75 (2.73)", "4 W at 2.83 (2.83)", "2 Si at 3.11 (3.23)"], "largest move of a host atom, Å": 0.15, "distance from the site's middle, Å": 0.15, "swelling of the crystal at a fixed number of sites, Å³, from the stress": 6.4, "Bader charge, e": 0.0}, "search": {"starts": 1}, "doubts": ["Some of these results are doubtful; see the notes after them."], "notes_on_the_results": {"doubts": ["Spin–orbit coupling, which these values lack, raises the small cell's by 24%."]}}], "off its composition": {"about": "The host's chemical potentials are those of dilute vacancies and antisites (and of any self-interstitials that were calculated) at a low temperature. An excess is held by the commonest of them, as long as that has under 2% of its sites at 400 °C. Near that limit, or near a switch, several defects share it. In our tests the given value was then up to 45% off at that limit, and up to severalfold or more at a switch. No second phase is allowed for, so a real compound may not get that far off its composition.", "energies of formation at the exact composition, eV": {"Si between the sites": {"r²SCAN": 5.48, "PBEsol": 5.27, "RPBE": 5.1}, "W as an extra atom that has pushed Si off its site": {"r²SCAN": 5.31, "PBEsol": 5.2, "RPBE": 4.76}, "a vacancy on the Si site 4a": {"r²SCAN": 0.78, "PBEsol": 0.93, "RPBE": 0.63}, "a vacancy on the Si site 8h": {"r²SCAN": 1.53, "PBEsol": 1.7, "RPBE": 1.39}, "a vacancy on the W site 16k": {"r²SCAN": 1.29, "PBEsol": 1.42, "RPBE": 1.19}, "a vacancy on the W site 4b": {"r²SCAN": 0.51, "PBEsol": 0.61, "RPBE": 0.38}, "Si on the W site 16k": {"r²SCAN": 2.37, "PBEsol": 2.08, "RPBE": 2.12}, "Si on the W site 4b": {"r²SCAN": 1.7, "PBEsol": 1.48, "RPBE": 1.51}, "W on the Si site 4a": {"r²SCAN": 1.59, "PBEsol": 1.6, "RPBE": 1.29}, "W on the Si site 8h": {"r²SCAN": 0.51, "PBEsol": 0.61, "RPBE": 0.38}}, "an excess of W": {"is held by": {"r²SCAN": "W on the Si site 8h", "PBEsol": "W on the Si site 8h", "RPBE": "W on the Si site 8h"}, "added resistivity in the dilute limit, µΩ·cm for each at.% more W": {"r²SCAN": 55.2, "PBEsol": 55.1, "RPBE": 56.6}}, "an excess of Si": {"is held by": {"r²SCAN": "a vacancy on the W site 4b", "PBEsol": "a vacancy on the W site 4b", "RPBE": "a vacancy on the W site 4b"}, "added resistivity in the dilute limit, µΩ·cm for each at.% more Si": {"r²SCAN": 126.0, "PBEsol": 121.0, "RPBE": 125.0}}}, "series": ["The resistivity of compounds for wiring that are off their composition", "The resistivity of self-interstitials in conductors for wiring", "The resistivity of vacancies in conductors for wiring", "The resistivity of antisites in conductors for wiring"], "structures, in r²SCAN": {"crystal": {"primitive vectors, Å": [[0.0, 0.0, -4.9441], [4.8084, -4.8084, -2.472], [-4.8084, -4.8084, 2.472]], "atoms, Å": ["Si 0 0 -3.7081", "Si 0 0 -1.236", "Si -1.6153 -6.4236 -2.472", "Si 1.6153 -6.4236 -4.9441", "Si -1.6153 -3.1931 0", "Si 1.6153 -3.1931 -2.472", "W -0.7242 -7.4662 0", "W 0.7242 -2.1505 -4.9441", "W 0 -4.8084 -1.236", "W 0 -4.8084 -3.7081", "W -2.6578 -4.0842 -2.472", "W 2.6578 -5.5325 -2.472", "W -0.7242 -2.1505 -2.472", "W -2.6578 -5.5325 0", "W 2.6578 -4.0842 -4.9441", "W 0.7242 -7.4662 -2.472"], "supercell, in primitive vectors": [[-1, 0, -2], [-1, 2, 0], [3, -1, -1]]}, "Si between the sites": {"place in the crystal, Å": [2.856, -2.856, -1.236], "nearest atoms, from there": ["Si 0 0 0", "Si -1.343 -0.309 -1.774", "Si 0.309 1.343 1.774", "W 1.52 0.241 -1.681", "W -0.241 -1.52 1.681", "W -0.733 2.09 -1.269", "W -2.09 0.733 1.269", "Si 1.879 -1.879 0", "W -0.207 -2.487 -1.211", "W 2.487 0.207 1.211", "W -2.796 -1.861 -0.015", "W 1.861 2.796 0.015", "Si 1.986 -2.002 -2.536", "Si 2.002 -1.986 2.536", "W -3.613 0.703 -1.24", "W -0.703 3.613 1.24", "Si 0.327 1.234 -3.795", "Si -1.234 -0.327 3.795", "Si -2.835 2.835 0", "Si 3.648 1.282 -1.111", "Si -1.282 -3.648 1.111", "W -0.176 -1.266 -3.84", "W 1.266 0.176 3.84", "W 2.006 2.839 -2.485", "W -2.839 -2.006 2.485", "W -2.94 -2.021 -2.497", "W 2.021 2.94 2.497"]}, "W as an extra atom that has pushed Si off its site": {"place in the crystal, Å": [-6.448, 1.647, -12.215], "nearest atoms, from there": ["W 0 0 0", "W -2.533 0.489 -0.152", "W -0.501 2.541 -0.148", "W 1.692 -1.669 -1.274", "W 2.427 1.193 -0.324", "Si 2.37 -0.778 1.095", "W -1.231 -2.405 -0.364", "W 1.059 1.087 2.32", "W -1.119 -1.038 2.351", "W 0.815 -2.511 1.082", "W 0.923 1.034 -2.618", "W -1.044 -0.928 -2.631", "Si -1.484 1.484 2.212", "Si -1.539 1.532 -2.547", "Si 1.659 3.21 1.076", "Si -3.208 -1.663 1.078", "Si 1.627 3.243 -1.433", "Si -3.262 -1.636 -1.451", "W 1.674 -1.612 3.436", "Si 3.261 -0.026 -2.601", "Si 0.028 -3.274 -2.608", "W 1.639 -1.643 -3.804", "Si 3.435 0.154 2.912", "W 4.402 -0.942 -0.261", "Si -0.165 -3.405 3.017", "W -0.508 3.881 2.357", "W -3.888 0.499 2.36"]}, "a vacancy on the Si site 4a": {"place in the crystal, Å": [0.0, 0.0, -3.708], "nearest atoms, from there": ["Si 0 0 -2.371", "Si 0 0 2.371", "W -2.124 -0.699 -1.202", "W 0.699 2.124 1.202", "W 2.124 0.699 -1.202", "W 2.124 -0.699 1.202", "W 0.699 -2.124 -1.202", "W -0.699 -2.124 1.202", "W -0.699 2.124 -1.202", "W -2.124 0.699 1.202", "Si -3.179 1.611 -1.22", "Si -1.611 3.179 1.22", "Si 1.611 3.179 -1.22", "Si -1.611 -3.179 -1.22", "Si 3.179 -1.611 -1.22", "Si 3.179 1.611 1.22", "Si 1.611 -3.179 1.22", "Si -3.179 -1.611 1.22", "W -2.146 0.718 -3.712", "W -0.718 2.146 3.712", "W -0.718 -2.146 -3.712", "W 0.718 2.146 -3.712", "W 2.146 -0.718 -3.712", "W 2.146 0.718 3.712", "W 0.718 -2.146 3.712", "W -2.146 -0.718 3.712"]}, "a vacancy on the Si site 8h": {"place in the crystal, Å": [-1.615, -6.424, -2.472], "nearest atoms, from there": ["W -0.979 2.277 0", "W 2.277 -0.979 0", "W 1.539 1.539 1.219", "W 1.539 1.539 -1.219", "W -2.455 -0.56 0", "W -0.56 -2.455 0", "W 0.901 -1.021 -2.46", "W -1.021 0.901 -2.46", "W 0.901 -1.021 2.46", "W -1.021 0.901 2.46", "Si -1.566 -1.566 -2.397", "Si -1.566 -1.566 2.397", "Si 1.608 -3.17 -1.23", "Si 1.608 -3.17 1.23", "Si -3.17 1.608 -1.23", "Si -3.17 1.608 1.23", "Si -0.003 3.235 -2.476", "Si 3.235 -0.003 -2.476", "Si -0.003 3.235 2.476", "Si 3.235 -0.003 2.476", "W 1.619 1.619 -3.7", "W 1.619 1.619 3.7", "W 4.271 0.883 0", "W 0.883 4.271 0", "Si 3.184 3.184 0"]}, "a vacancy on the W site 16k": {"place in the crystal, Å": [-0.724, -7.466, 0.0], "nearest atoms, from there": ["Si 2.153 0.961 0", "Si -2.345 -0.509 0", "Si 0.678 -2.034 -1.206", "Si 0.678 -2.034 1.206", "W -1.897 1.965 0", "Si -0.871 1.021 -2.391", "Si -0.871 1.021 2.391", "W 1.452 -0.001 -2.534", "W 1.452 -0.001 2.534", "W 0.688 2.656 -1.234", "W 0.688 2.656 1.234", "W 2.851 -1.403 0", "W -1.428 -2.851 0", "W -1.425 -1.453 2.503", "W -1.425 -1.453 -2.503", "W -3.34 0.496 2.459", "W -3.34 0.496 -2.459", "Si 0.73 -2.152 -3.708", "Si 0.73 -2.152 3.708", "Si -0.89 4.309 0", "W 1.451 -4.278 0", "W 3.379 1.936 -2.478", "W 3.379 1.936 2.478", "W 0.71 2.66 -3.712", "W 0.71 2.66 3.712", "W -1.934 3.393 -2.499", "W -1.934 3.393 2.499"]}, "a vacancy on the W site 4b": {"place in the crystal, Å": [0.0, -4.808, -1.236], "nearest atoms, from there": ["W 0 0 -2.284", "W 0 0 2.284", "Si -1.543 -1.543 -0.986", "Si -1.543 1.543 0.986", "Si 1.543 1.543 -0.986", "Si 1.543 -1.543 0.986", "W -0.702 -2.657 1.259", "W -2.657 0.702 -1.259", "W 2.657 -0.702 -1.259", "W -0.702 2.657 -1.259", "W -2.657 -0.702 1.259", "W 0.702 -2.657 -1.259", "W 0.702 2.657 1.259", "W 2.657 0.702 1.259", "Si -1.605 1.605 -3.66", "Si 1.605 -1.605 -3.66", "Si -1.605 -1.605 3.66", "Si 1.605 1.605 3.66", "W -0.746 -2.658 -3.707", "W -2.658 -0.746 -3.707", "W 0.746 2.658 -3.707", "W 2.658 0.746 -3.707", "W -2.658 0.746 3.707", "W 2.658 -0.746 3.707", "W -0.746 2.658 3.707", "W 0.746 -2.658 3.707"]}, "Si on the W site 16k": {"place in the crystal, Å": [-0.724, -7.466, 0.0], "nearest atoms, from there": ["Si 0.113 0.408 0", "Si -2.387 -0.55 0", "Si 0.667 -2.107 -1.213", "Si 0.667 -2.107 1.213", "Si 2.426 1.062 0", "W -1.91 1.909 0", "W 1.363 0.009 -2.348", "W 1.363 0.009 2.348", "Si -0.909 1.054 -2.562", "Si -0.909 1.054 2.562", "W 0.719 2.679 -1.24", "W 0.719 2.679 1.24", "W -1.431 -2.869 0", "W 2.881 -1.406 0", "W -1.437 -1.468 2.515", "W -1.437 -1.468 -2.515", "W -3.332 0.496 2.447", "W -3.332 0.496 -2.447", "Si 0.732 -2.143 -3.698", "Si 0.732 -2.143 3.698", "Si -0.902 4.281 0", "W 1.461 -4.285 0", "W 3.385 1.941 -2.472", "W 3.385 1.941 2.472", "Si 3.888 -0.524 -2.446", "Si 3.888 -0.524 2.446"]}, "Si on the W site 4b": {"place in the crystal, Å": [0.0, -4.808, -1.236], "nearest atoms, from there": ["Si 0.411 0.411 0.009", "W -0.026 -0.026 -2.304", "W -0.029 -0.029 2.318", "Si -1.571 -1.571 -1.005", "Si -1.622 1.581 1.119", "Si 1.581 -1.622 1.119", "Si 1.709 1.709 -1.516", "W 2.66 -0.676 -1.209", "W -0.676 2.66 -1.209", "W -2.682 0.697 -1.216", "W 0.697 -2.682 -1.216", "W 0.696 2.693 1.246", "W 2.693 0.696 1.246", "W -0.722 -2.698 1.243", "W -2.698 -0.722 1.243", "Si 1.598 1.598 3.642", "Si -1.607 1.606 -3.643", "Si 1.606 -1.607 -3.643", "Si -1.62 -1.62 3.665", "W -0.727 -2.652 -3.709", "W -2.652 -0.727 -3.709", "W 2.651 -0.729 3.709", "W -0.729 2.651 3.709", "W -2.658 0.726 3.71", "W 0.726 -2.658 3.71"]}, "W on the Si site 4a": {"place in the crystal, Å": [0.0, 0.0, -3.708], "nearest atoms, from there": ["W 0 0 0", "Si 0 0 -2.513", "Si 0 0 2.513", "W -2.205 -0.692 -1.301", "W 0.692 2.205 1.301", "W 2.205 0.692 -1.301", "W 2.205 -0.692 1.301", "W 0.692 -2.205 -1.301", "W -0.692 -2.205 1.301", "W -0.692 2.205 -1.301", "W -2.205 0.692 1.301", "Si -3.187 1.629 -1.237", "Si -1.629 3.187 1.237", "Si 1.629 3.187 -1.237", "Si -1.629 -3.187 -1.237", "Si 3.187 -1.629 -1.237", "Si 3.187 1.629 1.237", "Si 1.629 -3.187 1.237", "Si -3.187 -1.629 1.237", "W -2.162 0.728 -3.742", "W -0.728 2.162 3.742", "W -0.728 -2.162 -3.742", "W 0.728 2.162 -3.742", "W 2.162 -0.728 -3.742", "W 2.162 0.728 3.742", "W 0.728 -2.162 3.742", "W -2.162 -0.728 3.742"]}, "W on the Si site 8h": {"place in the crystal, Å": [-1.615, -6.424, -2.472], "nearest atoms, from there": ["W -0.106 -0.106 0", "W 1.633 1.633 1.23", "W 1.633 1.633 -1.23", "W -1.076 2.394 0", "W 2.394 -1.076 0", "W -2.616 -0.542 0", "W -0.542 -2.616 0", "W 0.934 -1.059 -2.456", "W -1.059 0.934 -2.456", "W 0.934 -1.059 2.456", "W -1.059 0.934 2.456", "Si -1.544 -1.544 -2.358", "Si -1.544 -1.544 2.358", "Si 1.625 -3.218 -1.244", "Si 1.625 -3.218 1.244", "Si -3.218 1.625 -1.244", "Si -3.218 1.625 1.244", "Si 0.002 3.24 -2.472", "Si 3.24 0.002 -2.472", "Si 0.002 3.24 2.472", "Si 3.24 0.002 2.472", "W 1.612 1.612 -3.696", "W 1.612 1.612 3.696", "W 4.276 0.9 0", "W 0.9 4.276 0", "Si 3.242 3.242 0"]}}, "run_times": ["r²SCAN relaxation of the perfect crystal (16 atoms): 97 s on 8 vCPUs (Intel Xeon).", "r²SCAN relaxations from several starts, without symmetry, in the DFT code, 12 runs (63 to 65 atoms): 391 to 1,625 s each on 16 vCPUs (AMD EPYC, Intel Xeon).", "r²SCAN relaxation, 11 runs (191 to 193 atoms): 272 to 840 s each on 16 vCPUs (AMD EPYC).", "r²SCAN search for lower electronic states in the DFT code, 10 runs (63 to 65 atoms): 401 to 995 s each on 16 vCPUs (AMD EPYC, AMD EPYC 9755, Intel Xeon).", "PBEsol stresses of the perfect crystal, for its volume, in the DFT code (16 atoms): 224 s on 8 vCPUs (Intel Xeon).", "PBEsol search for lower electronic states in the DFT code, 10 runs (63 to 65 atoms): 166 to 467 s each on 16 vCPUs (AMD EPYC, Intel Xeon).", "RPBE stresses of the perfect crystal, for its volume, in the DFT code (16 atoms): 224 s on 8 vCPUs (Intel Xeon).", "RPBE search for lower electronic states in the DFT code, 10 runs (63 to 65 atoms): 198 to 555 s each on 16 vCPUs (AMD EPYC, Intel Xeon 6975P-C).", "r²SCAN residual resistivity in the DFT code, in which at least one calculation stopped for want of memory, 5 runs: 171 to 876 s each on 16 vCPUs (AMD EPYC, AMD EPYC 9755).", "r²SCAN residual resistivity in the DFT code, 4 runs (191 to 193 atoms): 34 to 41 s each on one H200.", "PBEsol residual resistivity in the DFT code, in which at least one calculation stopped for want of memory, 5 runs: 177 to 604 s each on 16 vCPUs (AMD EPYC, AMD EPYC 9755).", "PBEsol residual resistivity in the DFT code, 4 runs (191 to 193 atoms): 30 to 33 s each on one H200.", "RPBE residual resistivity in the DFT code, in which at least one calculation stopped for want of memory, 5 runs: 126 to 550 s each on 16 vCPUs (AMD EPYC, Intel Xeon).", "RPBE residual resistivity in the DFT code, 4 runs (191 to 193 atoms): 30 to 35 s each on one H200.", "LAK stresses of the perfect crystal, for its volume, in the DFT code (16 atoms): 201 s on 8 vCPUs (AMD EPYC).", "LAK residual resistivity in the DFT code, in which at least one calculation stopped for want of memory, 5 runs: 152 to 185 s each on 16 vCPUs (AMD EPYC).", "LAK residual resistivity in the DFT code, 4 runs (191 to 193 atoms): 38 to 47 s each on one H200.", "r²SCAN residual resistivity in the DFT code, 23 runs (63 to 192 atoms): 172 to 839 s each on 16 vCPUs (AMD EPYC, Intel Xeon, Intel Xeon 6975P-C).", "r²SCAN+SOC residual resistivity in the DFT code, in which at least one calculation stopped for want of memory, 5 runs: 147 to 1,156 s each on 16 vCPUs (AMD EPYC, Intel Xeon).", "r²SCAN+SOC residual resistivity in the DFT code, 4 runs (63 to 65 atoms): 63 to 236 s each on one H200.", "r²SCAN single point on the perfect supercell in the DFT code, 2 runs (64 to 192 atoms): 29 to 98 s each on 16 vCPUs (AMD EPYC).", "PBEsol single point on the perfect supercell in the DFT code (192 atoms): 72 s on 16 vCPUs (AMD EPYC).", "RPBE single point on the perfect supercell in the DFT code (192 atoms): 87 s on 16 vCPUs (AMD EPYC).", "r²SCAN stresses of the perfect crystal, for its volume, in the DFT code (16 atoms): 210 s on 8 vCPUs (AMD EPYC).", "r²SCAN relaxation, in which at least one calculation stopped for want of memory: 1,466 s on 16 vCPUs (Intel Xeon Platinum 8488C).", "r²SCAN relaxation (193 atoms): 30 s on one H100.", "r²SCAN residual resistivity in the DFT code (193 atoms): 54 s on one H100.", "PBEsol residual resistivity in the DFT code (193 atoms): 43 s on one H100.", "RPBE residual resistivity in the DFT code (193 atoms): 44 s on one H100.", "LAK residual resistivity in the DFT code (193 atoms): 54 s on one H100.", "r²SCAN+SOC residual resistivity in the DFT code (65 atoms): 80 s on one H100.", "PBEsol residual resistivity in the DFT code, 5 runs (191 to 192 atoms): 516 to 1,042 s each on 16 vCPUs (AMD EPYC).", "RPBE residual resistivity in the DFT code, 5 runs (191 to 192 atoms): 609 to 912 s each on 16 vCPUs (AMD EPYC).", "LAK residual resistivity in the DFT code, 5 runs (191 to 192 atoms): 724 to 1,161 s each on 16 vCPUs (AMD EPYC).", "r²SCAN+SOC residual resistivity in the DFT code, 5 runs (63 to 64 atoms): 1,422 to 4,999 s each on 16 vCPUs (AMD EPYC)."]}